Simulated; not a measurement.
{"material": "amorphous SiO₂/largely crystalline HfO₂ with an oxide layer of 75% Gd and 25% B", "family": "dipole layers between amorphous silica and largely crystalline hafnia", "design": {"dopant": "B", "codopant": "Gd", "share": 75}, "added_cations_1e14_per_cm2": {"B": 1.81, "Gd": 5.44}, "method": "Learned potentials made this structure. NEP89 quenched the two films, and PET-MAD relaxed them, and then, with every mass set to 25 u, melted the middle of the stack at 5000 K, held it at 3200 K for 4.5 ps, cooled it to 1400 K in 9 ps and then to 100 K, and relaxed it. r²SCAN in VASP at 420 eV (PAW, Γ point, dipole correction) then relaxed it for up to 12 steps, towards 0.12 eV/Å. Atoms tagged 0 stayed where the potentials put them, and those tagged 2 moved as one body. A threshold shift is the vacuum step of a blank, which is the same stack with a layer of HfO₂, less this stack's. The learned potential is poor for open 4f shells, so it melted Y in place of Gd, and only the DFT relaxation tells the two apart. There Gd is trivalent, with its 4f electrons held in the core, so their levels are left out of the gap. Our DFT code has no PAW file of Eu, Gd or Yb with 4f in the core, so VASP calculated these cells. The undoped ones are our DFT code's.", "check_against_measurements": "This method missed its check: for six elements, differences between mean shifts were 0.32 V off, where 0.25 was allowed and predicting no change gives 0.44. That supports a large change's direction, and not its size. The other quantities are unchecked. No measured shift was compared for B. Measured with Gd alone, in other stacks: about −0.35 V from a cap of unknown dose, though +0.11 V without the gate's silicon overlayer (Caraveo-Frescas et al., Applied Physics Letters, 2012).", "limits": "There is no silicon channel, gate metal or fixed charge, and the layer was put at the interface by hand. The potentials have no explicit long-range electrostatics. PET-MAD's energies favour large dipoles more than r²SCAN's do, so it probably exaggerates differences between layers. The slab's free faces can set its gap. The melt's height is fixed by an assumed volume for each oxide, which the added thickness mostly repeats.", "note": "This is one small glass. Its step scatters from glass to glass by 0.6 to 1.2 V, depending on the layer, so only the mean of many is a prediction. A state's shares are of its weight inside VASP's PAW spheres, and another division would give other shares.", "zero_of_the_shifts": "The blank only adds HfO₂ to HfO₂, which should shift nothing, yet its vacuum step lies 0.26 ± 0.05 V from that of the stack with no layer, for an unknown cause. So the zero of these shifts is unsure by about that much, and those from the blank were mostly more negative than the measured ones.", "threshold_shift_of_all_cells_V": {"mean": -0.361, "standard_error": 0.087, "cells": 128, "mean_from_the_stack_with_no_layer": -0.096}, "r2SCAN": {"vacuum_step_hafnia_less_silica_eV": -0.483, "slab_gap_eV": 4.259, "highest_filled_state_shares": {"O": 0.89, "Si": 0.0, "Hf": 0.09, "Gd": 0.02, "B": 0.0}, "lowest_empty_state_shares": {"O": 0.36, "Si": 0.18, "Hf": 0.07, "Gd": 0.38, "B": 0.0}, "threshold_shift_V": -1.157, "largest_force_left_eV_per_angstrom": 0.174, "dopants": {"B": {"effective_coordination_number": 2.97, "oxygen_bond_angstrom": 1.374, "share_of_its_oxygens_on_Si": 0.33, "share_of_its_oxygens_on_Hf": 0.33}, "Gd": {"effective_coordination_number": 5.05, "oxygen_bond_angstrom": 2.256, "share_of_its_oxygens_on_Si": 0.42, "share_of_its_oxygens_on_Hf": 0.58}}, "Si_O_Si_bridges": 43, "oxygens_on_one_Si": 11, "O_O_bonds": 0}, "HSE06_on_that_structure": {"slab_gap_eV": 5.22}, "structure_from_the_learned_potentials": {"cell_angstrom": [10.5, 10.5, 29.0], "elements": "O O Si O Si O Si O O O O Si O Si O O Si O O O O O O Si O O O O Si O O O Si Si Si O O Si O O Si O Si O O Si Si O O Si O Si Si O Si Si O O O O O O O O O O O Si O O Si Si O O Hf Hf O O O Hf Hf O O O O Hf Hf O Hf O Hf Hf O O O O O O O Hf Hf O O O O O O O O O Hf Hf O O O Hf Hf O O Hf O Hf O O O O Hf O Hf Hf O Hf Hf O O O O O Hf O Hf O O O O Gd O O O O Gd O Gd O O Gd Gd O B O B O O Gd", "tags": "00001100111011010101000000110000100001011011001110101111010001100100101011122122111212212221211121221111211112211212122221222111222112221212122111111111111111111111", "positions_angstrom": [[2.664, 7.051, 7.337], [5.564, 3.476, 7.808], [6.219, 0.589, 6.838], [2.446, 10.055, 8.748], [2.114, 3.567, 13.518], [6.091, 9.456, 9.347], [6.163, 3.412, 6.308], [1.375, 8.033, 5.304], [8.076, 0.271, 18.998], [6.85, 6.978, 10.001], [6.517, 7.115, 14.155], [8.824, 4.387, 7.126], [1.254, 4.794, 14.202], [4.759, 2.06, 11.129], [7.292, 1.156, 7.95], [0.88, 5.911, 10.907], [5.41, 6.345, 5.814], [4.213, 7.345, 9.548], [6.736, 7.254, 5.505], [0.156, 0.045, 9.784], [0.376, 8.959, 7.556], [8.032, 5.595, 7.806], [9.531, 3.603, 8.366], [0.558, 3.048, 8.388], [3.46, 4.846, 8.387], [6.916, 9.828, 6.104], [3.647, 0.966, 11.461], [5.967, 1.404, 10.271], [0.179, 8.973, 5.957], [4.008, 6.889, 5.12], [3.392, 2.081, 8.408], [5.607, 4.732, 5.49], [1.076, 4.336, 11.06], [7.649, 8.38, 6.296], [3.836, 6.4, 8.264], [9.908, 4.815, 5.985], [5.872, 1.86, 5.841], [9.606, 10.387, 10.984], [5.21, 6.528, 7.413], [1.071, 8.178, 10.1], [10.202, 2.403, 12.876], [7.77, 8.082, 7.906], [5.6, 8.071, 10.038], [9.427, 6.921, 9.531], [9.162, 8.438, 5.658], [3.307, 0.58, 7.786], [8.013, 6.824, 8.838], [9.257, 3.1, 13.975], [5.392, 2.624, 12.521], [0.934, 4.253, 5.88], [2.37, 4.063, 11.986], [4.21, 3.451, 8.672], [6.879, 0.409, 9.434], [5.442, 8.427, 11.611], [0.999, 9.378, 9.006], [6.545, 10.253, 14.811], [0.987, 2.714, 5.258], [4.442, 3.407, 10.267], [1.383, 4.032, 7.409], [1.86, 5.415, 5.246], [4.829, 0.07, 7.534], [1.173, 3.278, 9.845], [8.145, 0.097, 10.358], [2.594, 0.757, 6.331], [7.766, 3.491, 6.326], [3.587, 3.21, 14.065], [0.278, 0.039, 5.451], [2.464, 6.873, 5.717], [5.04, 9.919, 14.171], [0.528, 1.597, 7.64], [10.324, 7.249, 10.841], [1.073, 1.298, 6.11], [2.842, 8.258, 13.933], [2.152, 5.354, 18.176], [6.004, 6.903, 18.427], [2.493, 8.707, 23.459], [1.023, 8.71, 22.066], [3.651, 6.06, 15.344], [8.994, 8.718, 21.858], [2.495, 1.705, 23.458], [3.558, 8.812, 19.728], [5.006, 10.344, 20.218], [7.183, 8.349, 19.015], [1.347, 10.458, 23.88], [5.712, 3.983, 14.401], [2.494, 5.203, 23.456], [10.411, 3.456, 22.343], [10.371, 3.508, 20.233], [7.748, 5.208, 23.443], [3.792, 6.956, 23.829], [5.157, 6.957, 22.353], [3.682, 1.586, 19.763], [3.791, 10.456, 23.834], [2.351, 3.157, 16.561], [10.055, 8.51, 18.095], [10.158, 5.214, 18.033], [8.994, 1.707, 21.861], [6.364, 3.678, 16.923], [1.026, 5.206, 22.06], [5.155, 10.457, 22.356], [9.08, 5.028, 19.735], [2.476, 3.21, 19.501], [4.828, 3.556, 20.32], [4.836, 6.923, 20.178], [3.74, 8.711, 21.873], [10.383, 6.945, 14.475], [1.736, 7.62, 16.662], [5.127, 1.801, 18.385], [7.228, 5.488, 19.143], [6.269, 8.708, 22.06], [5.158, 3.456, 22.353], [6.203, 3.594, 18.835], [6.461, 9.311, 16.149], [6.272, 1.705, 22.066], [7.943, 3.124, 19.601], [10.413, 6.957, 22.342], [0.809, 6.982, 18.302], [9.044, 6.96, 23.811], [6.601, 10.455, 23.878], [7.746, 8.708, 23.445], [8.997, 5.209, 21.858], [3.387, 5.25, 19.744], [1.347, 3.457, 23.88], [9.043, 10.46, 23.821], [3.743, 1.704, 21.872], [10.276, 10.459, 20.282], [9.695, 5.372, 13.669], [9.938, 6.908, 20.157], [7.749, 1.706, 23.449], [10.409, 10.46, 22.346], [3.792, 3.453, 23.829], [9.399, 1.67, 19.587], [1.842, 6.869, 14.906], [6.272, 5.208, 22.059], [6.602, 3.461, 23.874], [1.35, 6.954, 23.874], [4.742, 5.146, 18.27], [9.042, 3.459, 23.814], [9.022, 8.951, 19.63], [3.743, 5.203, 21.873], [1.146, 3.548, 17.99], [1.025, 1.708, 22.064], [6.603, 6.959, 23.873], [2.604, 10.492, 19.301], [2.257, 7.253, 19.752], [7.501, 3.129, 15.287], [1.198, 2.22, 13.484], [4.601, 8.463, 17.95], [6.385, 6.498, 16.398], [7.626, 9.846, 13.69], [7.575, 8.126, 12.523], [10.265, 3.791, 11.924], [4.208, 4.212, 16.223], [10.204, 2.159, 17.883], [9.614, 8.826, 11.52], [3.784, 9.602, 12.51], [4.743, 7.997, 15.481], [9.256, 6.52, 12.07], [4.918, 3.287, 13.595], [8.052, 5.444, 14.904], [7.01, 6.343, 15.172], [6.673, 1.224, 15.408], [9.809, 1.048, 12.108], [6.195, 10.303, 18.125]]}, "structure_after_r2SCAN": {"cell_angstrom": [10.5, 10.5, 29.0], "elements": "O O Si O Si O Si O O O O Si O Si O O Si O O O O O O Si O O O O Si O O O Si Si Si O O Si O O Si O Si O O Si Si O O Si O Si Si O Si Si O O O O O O O O O O O Si O O Si Si O O Hf Hf O O O Hf Hf O O O O Hf Hf O Hf O Hf Hf O O O O O O O Hf Hf O O O O O O O O O Hf Hf O O O Hf Hf O O Hf O Hf O O O O Hf O Hf Hf O Hf Hf O O O O O Hf O Hf O O O O Gd O O O O Gd O Gd O O Gd Gd O B O B O O Gd", "tags": "00001100111011010101000000110000100001011011001110101111010001100100101011122122111212212221211121221111211112211212122221222111222112221212122111111111111111111111", "positions_angstrom": [[2.664, 7.051, 7.337], [5.564, 3.476, 7.808], [6.219, 0.589, 6.838], [2.446, 10.055, 8.748], [2.385, 3.479, 13.495], [6.088, 9.507, 9.447], [6.163, 3.412, 6.308], [1.375, 8.033, 5.304], [8.717, -0.17, 19.414], [6.839, 6.985, 9.995], [6.771, 6.95, 14.428], [8.824, 4.387, 7.126], [1.571, 4.671, 14.273], [4.981, 2.164, 11.219], [7.292, 1.156, 7.95], [0.967, 5.84, 10.872], [5.41, 6.345, 5.814], [4.228, 7.36, 9.54], [6.736, 7.254, 5.505], [0.221, -0.004, 9.838], [0.376, 8.959, 7.556], [8.032, 5.595, 7.806], [9.531, 3.603, 8.366], [0.558, 3.048, 8.388], [3.46, 4.846, 8.387], [6.916, 9.828, 6.104], [4.012, 1.006, 11.752], [6.162, 1.524, 10.313], [0.179, 8.973, 5.957], [4.008, 6.889, 5.12], [3.392, 2.081, 8.408], [5.607, 4.732, 5.49], [1.202, 4.278, 11.067], [7.649, 8.38, 6.296], [3.836, 6.4, 8.264], [9.908, 4.815, 5.985], [5.872, 1.86, 5.841], [9.667, 10.324, 11.037], [5.21, 6.528, 7.413], [1.084, 8.092, 10.039], [10.438, 2.311, 12.932], [7.77, 8.082, 7.906], [5.597, 8.088, 10.091], [9.394, 6.83, 9.617], [9.162, 8.438, 5.658], [3.307, 0.58, 7.786], [8.012, 6.819, 8.851], [9.629, 3.019, 14.122], [5.665, 2.949, 12.487], [0.934, 4.253, 5.88], [2.528, 4.033, 11.964], [4.21, 3.451, 8.672], [6.948, 0.429, 9.473], [5.471, 8.351, 11.688], [1.021, 9.342, 9.01], [6.96, 10.052, 14.928], [0.987, 2.714, 5.258], [4.483, 3.391, 10.257], [1.383, 4.032, 7.409], [1.86, 5.415, 5.246], [4.829, 0.07, 7.534], [1.205, 3.231, 9.837], [8.231, 0.073, 10.366], [2.594, 0.757, 6.331], [7.766, 3.491, 6.326], [3.842, 3.175, 14.088], [0.278, 0.039, 5.451], [2.464, 6.873, 5.717], [5.451, 9.634, 14.356], [0.528, 1.597, 7.64], [10.39, 7.175, 10.859], [1.073, 1.298, 6.11], [3.17, 8.158, 14.335], [2.788, 4.938, 18.575], [6.598, 6.502, 18.763], [3.116, 8.285, 23.849], [1.645, 8.288, 22.456], [4.026, 5.866, 15.576], [9.616, 8.296, 22.249], [3.118, 1.283, 23.849], [4.184, 8.402, 20.142], [5.627, 9.923, 20.631], [7.82, 7.907, 19.343], [1.97, 10.036, 24.27], [5.961, 3.859, 14.65], [3.117, 4.781, 23.847], [11.033, 3.034, 22.734], [10.96, 3.096, 20.638], [8.37, 4.786, 23.833], [4.415, 6.534, 24.219], [5.78, 6.535, 22.744], [4.324, 1.172, 20.171], [4.413, 10.034, 24.224], [2.787, 2.834, 16.85], [10.693, 8.096, 18.542], [10.765, 4.765, 18.459], [9.616, 1.285, 22.251], [6.778, 3.268, 17.202], [1.648, 4.784, 22.45], [5.777, 10.035, 22.746], [9.65, 4.591, 20.133], [3.134, 2.785, 19.854], [5.49, 3.166, 20.69], [5.476, 6.512, 20.55], [4.362, 8.289, 22.263], [10.777, 6.83, 14.587], [2.113, 7.146, 16.989], [5.764, 1.378, 18.804], [7.839, 5.074, 19.422], [6.892, 8.286, 22.45], [5.781, 3.034, 22.743], [6.785, 3.199, 19.128], [6.897, 9.284, 16.376], [6.894, 1.283, 22.457], [8.553, 2.709, 19.859], [11.035, 6.535, 22.732], [1.396, 6.534, 18.729], [9.667, 6.538, 24.202], [7.224, 10.033, 24.268], [8.369, 8.286, 23.835], [9.62, 4.787, 22.248], [4.03, 4.842, 20.139], [1.97, 3.035, 24.27], [9.665, 10.038, 24.212], [4.366, 1.282, 22.263], [10.89, 10.033, 20.696], [10.033, 5.305, 13.781], [10.556, 6.458, 20.552], [8.371, 1.284, 23.839], [11.032, 10.038, 22.736], [4.414, 3.031, 24.219], [10.008, 1.24, 20.01], [2.204, 6.662, 15.153], [6.894, 4.786, 22.449], [7.225, 3.039, 24.264], [1.972, 6.532, 24.265], [5.342, 4.772, 18.632], [9.664, 3.037, 24.204], [9.639, 8.531, 20.046], [4.366, 4.781, 22.263], [1.727, 3.133, 18.41], [1.648, 1.286, 22.454], [7.226, 6.537, 24.263], [3.255, 10.083, 19.71], [2.892, 6.853, 20.12], [7.82, 3.026, 15.408], [1.482, 2.116, 13.417], [5.197, 8.077, 18.336], [6.841, 6.278, 16.677], [8.022, 9.502, 13.844], [7.642, 7.892, 12.601], [10.449, 3.719, 12.0], [4.56, 4.016, 16.554], [10.918, 1.652, 18.362], [9.67, 8.75, 11.528], [3.991, 9.584, 12.843], [5.104, 7.833, 15.847], [9.476, 6.449, 12.201], [5.183, 3.336, 13.694], [8.425, 5.348, 15.027], [7.37, 6.191, 15.398], [7.079, 1.115, 15.121], [9.934, 0.983, 12.169], [6.815, 9.883, 18.534]]}, "run_times": ["melt and quench of 2 cells with the learned potential PET-MAD, 64 runs (164 atoms): 2,567 to 9,556 s each on 4 vCPUs (AMD EPYC, Intel Xeon).", "r²SCAN relaxation in VASP, 128 runs (164 atoms): 756 to 5,720 s each on 16 vCPUs (AMD EPYC, Intel Xeon).", "HSE06 single point in VASP, 4 runs (164 atoms): 1,456 to 2,248 s each on 16 vCPUs (AMD EPYC, Intel Xeon)."]}